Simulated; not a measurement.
{"formula": "Cu2HgI4", "space_group": "P-42m", "property": "band gap", "method": {"name": "HSE06, without phonons or spin–orbit coupling, but for the values that name the coupling", "program": "dft", "known_error": "In our tests on 80 compounds of Cu or Ag, HSE06 missed the measured gap by 0.35 eV on average, and was usually too narrow."}, "notes": ["The change that spin–orbit coupling makes to the gap is from HSE06 made self-consistent with it.", "The remaining notes are on the crystal's structure and ground state.", "r²SCAN binds monovalent Cu in halides too weakly against divalent Cu and the metal, by 0.3 to 0.5 eV for each Cu atom in our tests against measurement. So it makes the real CuCl, CuBr and CuI unstable, and halides with less Cu too stable."], "structure": {"cell": {"a": 6.037, "c": 6.227}, "sites": [["Cu", "2e", 0.5, 0, 0], ["Hg", "1b", 0.5, 0.5, 0.5], ["I", "4n", 0.2308, 0.2308, 0.2371]], "relaxed_in": "r²SCAN+rVV10", "starting_structure": "a calculated one from the Materials Project"}, "values": {"band_gap_eV": 1.43, "gap_type": "indirect", "valence_top_at": "Γ", "conduction_bottom_at": "A", "least_direct_gap_eV": 1.47, "least_direct_gap_at": "Γ", "band_gap_with_spin_orbit_eV": 1.23, "gap_type_with_spin_orbit": "indirect, but nearly direct", "least_direct_gap_with_spin_orbit_eV": 1.24}, "measured": ["Measured on Cu2HgI4 (I-42m): band gap 1.96 eV (film, optical measurement)."], "ground_state": {"method": "r²SCAN+rVV10", "program": "dft", "energy_above_hull_meV_per_atom": 10, "band_gap_eV": 0.59, "band_gap_with_spin_orbit_eV": 0.47, "magnetic_order": "none"}, "notes_on_the_results": {"notes": ["The coupling changes the ground state's gap, and its direct gaps on average, by so little that the bands are taken not to be inverted by it."]}, "run_times": {"this_property": ["HSE06 single point with band energies, 2 runs (7 atoms): 33 s (54 k-points, bands at 4 k-points) and 51 s (5×5×5 k-mesh, bands at 5 k-points) on 16 vCPUs (AMD EPYC).", "HSE06+SOC single point (7 atoms, 54 k-points): 2.1 min on 16 vCPUs (AMD EPYC).", "Together these used 55 vCPU-minutes."]}}